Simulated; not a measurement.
{"subject": "Si₃Ge with C on 12.5% of the Ge sites (1.5×10²¹ cm⁻³)", "series": ["Dopants on 12.5% of the Ge sites of Si₃Ge (1.5×10²¹ cm⁻³)", "C on Ge in Si₃Ge"], "host": {"name": "Si₃Ge", "space_group": "P-4m2", "conventional_vectors_ang": {"a": [0.0, -3.886, 0.0], "b": [3.886, 0.0, 0.0], "c": [0.0, 0.0, 5.493]}, "about": "Its lattice was relaxed beforehand in our DFT code, with r²SCAN. It's an ordered model of an alloy whose real crystals are usually disordered.", "conduction_edge_at": "M", "valence_edge_at": "Γ"}, "cell": {"about": "One neutral dopant in a periodic cell with the undoped lattice, so the dopants form an ordered array, all of them substitutional, with no pairs, clusters or compensating defects. It doesn't show whether so much can be dissolved, or how much of it would be active in a real sample. In particular, one neutral dopant can't form a negative DX centre by taking another's electron.", "formula": "Ge7Si24C", "nearest_dopants_apart_ang": 9.5, "vectors_ang": [[0.0, 7.771, 5.493], [7.771, 0.0, -5.493], [0.0, 7.771, -5.493]]}, "structure": {"method": "r²SCAN in VASP 6.6.1 (our patched build), on a k-mesh of 3×3×3, through Γ, with our own optimiser. PBEsol first relaxed 6 starts with no symmetry in a cell of 64 atoms: the dopant on its site, with its neighbours moved out or in, with a bond broken in either of two ways, and shaken. r²SCAN then relaxed the lowest few there, each with the symmetry that it nearly had, and the best once more with no symmetry and a bond stretched. The lowest, and up to three others that might be lower at this concentration, were then relaxed in this cell. A form with less symmetry is taken only if it's lower by about 0.03 eV. In r²SCAN, a dopant whose valence differs from the replaced atom's began with a moment, and unless one is given lost it, or was lower without it. A hybrid's own relaxation, which wasn't run, might trap a carrier that this leaves free.", "site": "Ge site, beside 4 Si", "point_group": "-42m", "keeps_the_site's_symmetry": true, "dopant's_move_ang": 0.0, "bonds_ang": ["Si 2.029", "Si 2.029", "Si 2.029", "Si 2.029"], "the_replaced_atom's_bonds_ang": ["Si 2.396", "Si 2.396", "Si 2.396", "Si 2.396"], "atoms_near_the_dopant_ang": ["C 0.000 0.000 0.000", "Si 0.000 1.646 1.186", "Si -1.646 0.000 -1.186", "Si 1.646 0.000 -1.186", "Si 0.000 -1.646 1.186", "Si -1.885 -1.907 -2.676", "Si -1.885 1.907 -2.676", "Si -1.907 -1.885 2.676", "Si -1.907 1.885 2.676", "Si 1.907 1.885 2.676", "Si 1.885 -1.907 -2.676", "Si 1.885 1.907 -2.676", "Si 1.907 -1.885 2.676", "Ge 0.000 3.794 -0.009", "Ge 3.794 0.000 0.009", "Ge 0.000 -3.794 -0.009", "Ge -3.794 0.000 0.009"]}, "lattice_strain": {"method": "r²SCAN in VASP 6.6.1 (our patched build): the doped cell's stress, less the undoped cell's and corrected for the plane waves' cutoff and the forces left on its atoms, over the host's stiffness. This is the strain that would free the cell, to first order, averaged over the dopant's orientations. It includes the free carriers' own effect. The bands below are at the undoped lattice, and the gap's further change is the undoped host's under this strain, in r²SCAN.", "known_error": "Against measured lattices, for 17 dopants in Si, Ge, diamond, GaAs, GaSb and two oxides, the median error in the strain over the dopants' density was 0.25 Å³, or 9%, with every sign right, which passed our check. In those oxides, Nb's in SrTiO₃ was 1% too large, and Sn's in In₂O₃ 37% too small. It has no layered host.", "mean_linear_strain_percent": -1.355, "by_axis_percent": {"across c": -1.327, "along c": -1.412}, "linear_strain_over_the_dopants'_density_ang3": -8.99, "gap's_further_change_eV": -0.077}, "bands": {"method": "Each method is a self-consistent run in VASP 6.6.1 (our patched build) on the structure above, with a Gaussian smearing of 0.08 eV and no spin–orbit coupling. Our own script unfolds its orbitals by projecting them on the host's Bloch states. A doped cell's band edge is where most of the weight of the host's edge state has gone, so the dopant's own states may lie in the gap beyond it. Where the dopant splits degenerate states, an edge or valley is the mean of those that fold onto one k-point of the cell. Changes are from the same cell with no dopant, and an edge's own shift is against the mean potential at the cores of the host's atoms beyond the dopant's neighbours. A share on an atom is that of the weight within all the atoms' spheres. Carriers count as free where over half of their orbital (or 35%, if that gives a whole number of them) lies on the host's few states nearest the edge, or nearly all on its nearest dozen, and the edge itself holds some. Two filled orbitals that share one such state evenly count as one. The plane waves reach 430 eV, with the PAW files C_GW, Ge_GW and Si_GW. The array folds host states near the conduction edge onto each other, and the dopant's self-consistent potential mixes them. The scattering potential is the root-mean-square matrix element between those that first become nearly level, about 0.20 eV from the edge and 1.14 Å⁻¹ apart, times the cell's volume. Where a second band is nearly level at the same wavevector, the mean includes the element with it too, which may be zero by symmetry. In the Born approximation the rate of scattering between them goes as its square. It isn't a mobility, and says nothing of scattering between other states. It's left out where the dopant mixes them strongly with further levels.", "known_error": "For 11 isovalent dopants in tetrahedral hosts and In₂O₃, HSE06's change of gap, with the lattice free, always had the measured sign, and a median error of 0.02 eV, or 18% (15 to 34% in the meta-GGAs). It missed our check on the differences between one host's dopants. In our tests on F in ZnO and Al in Si, a cutoff of 620 eV with finer grids moved the meta-GGAs' change of gap, Fermi level and mass by at most 1%. For Al in 54 atoms of Si, a finer k-mesh moved HSE06's by 3%, 1% and under 1%. The array's shape matters. For 147 dopants in two shapes of cell, scaled to one concentration, r²SCAN's change of gap differed by a median of 0.012 eV (28% of it), and for one in ten by over 0.04 eV, or more than its own size.", "HSE06, a screened hybrid": {"k_mesh": "2×2×2, shifted off Γ", "spin": "It was run without spin.", "outcome": "It gives no free carriers.", "undoped_gap_eV": 0.905, "gap_change_eV": 0.011, "conduction_edge": {"shift_eV": -0.014, "weight_kept_percent": 90, "on_the_dopant_percent": 4.3}, "valence_edge": {"shift_eV": -0.025, "weight_kept_percent": 91, "on_the_dopant_percent": 2.3}, "gap_between_the_cell's_filled_and_empty_bands_at_the_k_points_run_eV": 0.916, "next_valleys": [{"band": "conduction", "at": "0.33 of the way from Γ to Z", "from_the_edge_when_undoped_eV": 0.18, "change_eV": -0.006}], "conduction_band_at_the_level_that_one_electron_for_each_dopant_would_reach": {"slope_over_the_undoped_band's": 0.95, "at_each_pair_of_k_points": [0.9, 0.96, 0.96, 0.96], "with_only_the_seven_nearest_put_down_to_the_array": 0.94, "with_the_array's_own_slowing": 0.91, "weight_kept_percent": 89, "on_the_dopant_percent": 3.6, "mostly_in_its_shell": "s", "on_the_replaced_atom_when_undoped_percent": 4.5}, "scattering_potential_for_electrons_eV_ang3": 11.0}, "r²SCAN, a meta-GGA": {"k_mesh": "6×6×6, shifted off Γ", "spin": "It was run without spin.", "outcome": "It gives no free carriers.", "undoped_gap_eV": 0.553, "gap_change_eV": 0.006, "conduction_edge": {"shift_eV": -0.023, "weight_kept_percent": 90, "on_the_dopant_percent": 5.1}, "valence_edge": {"shift_eV": -0.029, "weight_kept_percent": 91, "on_the_dopant_percent": 2.5}, "gap_between_the_cell's_filled_and_empty_bands_at_the_k_points_run_eV": 0.559, "next_valleys": [{"band": "conduction", "at": "0.33 of the way from Γ to Z", "from_the_edge_when_undoped_eV": 0.189, "change_eV": -0.003}], "conduction_band_at_the_level_that_one_electron_for_each_dopant_would_reach": {"slope_over_the_undoped_band's": 0.95, "at_each_pair_of_k_points": [0.9, 0.95, 0.96, 0.96], "with_only_the_seven_nearest_put_down_to_the_array": 0.93, "with_the_array's_own_slowing": 0.9, "weight_kept_percent": 88, "on_the_dopant_percent": 4.1, "mostly_in_its_shell": "s", "on_the_replaced_atom_when_undoped_percent": 4.4}, "scattering_potential_for_electrons_eV_ang3": 5.0}, "TASK, a meta-GGA made for band gaps": {"k_mesh": "6×6×6, shifted off Γ", "spin": "It was run without spin.", "outcome": "It gives no free carriers.", "undoped_gap_eV": 0.756, "gap_change_eV": 0.016, "conduction_edge": {"shift_eV": -0.018, "weight_kept_percent": 90, "on_the_dopant_percent": 4.7}, "valence_edge": {"shift_eV": -0.034, "weight_kept_percent": 91, "on_the_dopant_percent": 2.5}, "gap_between_the_cell's_filled_and_empty_bands_at_the_k_points_run_eV": 0.772, "next_valleys": [{"band": "conduction", "at": "0.33 of the way from Γ to Z", "from_the_edge_when_undoped_eV": 0.254, "change_eV": -0.02}], "conduction_band_at_the_level_that_one_electron_for_each_dopant_would_reach": {"slope_over_the_undoped_band's": 0.95, "at_each_pair_of_k_points": [0.9, 0.96, 0.96, 0.96], "with_only_the_seven_nearest_put_down_to_the_array": 0.94, "with_the_array's_own_slowing": 0.9, "weight_kept_percent": 88, "on_the_dopant_percent": 4.4, "mostly_in_its_shell": "s", "on_the_replaced_atom_when_undoped_percent": 4.5}, "scattering_potential_for_electrons_eV_ang3": 10.0}, "LAK, a meta-GGA made for gaps and bonding": {"k_mesh": "6×6×6, shifted off Γ", "spin": "It was run without spin.", "outcome": "It gives no free carriers.", "undoped_gap_eV": 0.929, "gap_change_eV": -0.007, "conduction_edge": {"shift_eV": -0.028, "weight_kept_percent": 90, "on_the_dopant_percent": 5.5}, "valence_edge": {"shift_eV": -0.022, "weight_kept_percent": 91, "on_the_dopant_percent": 2.3}, "gap_between_the_cell's_filled_and_empty_bands_at_the_k_points_run_eV": 0.922, "next_valleys": [{"band": "conduction", "at": "0.33 of the way from Γ to Z", "from_the_edge_when_undoped_eV": 0.156, "change_eV": 0.012}], "conduction_band_at_the_level_that_one_electron_for_each_dopant_would_reach": {"slope_over_the_undoped_band's": 0.95, "at_each_pair_of_k_points": [0.91, 0.95, 0.96, 0.96], "with_only_the_seven_nearest_put_down_to_the_array": 0.93, "with_the_array's_own_slowing": 0.89, "weight_kept_percent": 87, "on_the_dopant_percent": 4.4, "mostly_in_its_shell": "s", "on_the_replaced_atom_when_undoped_percent": 4.4}}, "agreement": "The methods agree on the number of free carriers. At the undoped lattice the gap widens in HSE06 and TASK, and changes by no more than 0.01 eV in r²SCAN and LAK."}, "run_times": ["PBEsol relaxation of a doped cell in VASP, 6 runs (64 atoms): 317 to 655 s each on 8 vCPUs (AMD EPYC, Intel Xeon).", "r²SCAN relaxation of a doped cell in VASP (64 atoms): 854 s on 16 vCPUs (AMD EPYC).", "r²SCAN relaxation of a doped cell in VASP (64 atoms): 1,621 s on 32 vCPUs (AMD EPYC).", "r²SCAN relaxation of a doped cell in VASP (32 atoms): 310 s on 8 vCPUs (Intel Xeon).", "r²SCAN stress of the doped cell in VASP (32 atoms): 632 s on 16 vCPUs (Intel Xeon).", "r²SCAN stress of the undoped cell in VASP (32 atoms): 831 s on 16 vCPUs (Intel Xeon).", "r²SCAN bands of the doped cell in VASP (32 atoms): 401 s on 16 vCPUs (AMD EPYC).", "r²SCAN bands of the undoped cell in VASP (32 atoms): 266 s on 16 vCPUs (Intel Xeon).", "TASK bands of the doped cell in VASP (32 atoms): 524 s on 16 vCPUs (Intel Xeon).", "TASK bands of the undoped cell in VASP (32 atoms): 329 s on 16 vCPUs (Intel Xeon).", "LAK bands of the doped cell in VASP (32 atoms): 404 s on 16 vCPUs (Intel Xeon).", "LAK bands of the undoped cell in VASP (32 atoms): 446 s on 16 vCPUs (Intel Xeon).", "HSE06 bands of the doped cell in VASP (32 atoms): 794 s on 16 vCPUs (Intel Xeon).", "HSE06 bands of the undoped cell in VASP (32 atoms): 777 s on 16 vCPUs (Intel Xeon)."]}